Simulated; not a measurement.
{"formula": "CaGeS2", "space_group": "Pmc2_1", "property": "elastic stiffness", "method": {"name": "r²SCAN, from the stresses under strains of about 1% with the atoms relaxed, at 0 K", "program": "dft", "known_error": "In our tests of r²SCAN on semiconductors and insulators without moments, the bulk modulus was typically 6% from the measured one (167 crystals), and the shear modulus 4%, mostly too high (57)."}, "notes": ["The constants are the independent ones, in Voigt's notation, with x along a and y in the plane of a and b.", "The first three moduli are a polycrystal's, as Hill's means of Reuss's and Voigt's bounds, and they give the sound speeds and the Debye temperature. The hydrostatic bulk modulus is a single crystal's, in the limit of zero pressure. The minimum conductivity is Cahill's estimate of what vibrations alone would carry in the same solid fully disordered, at high temperature, and isn't the crystal's.", "An elastically stable crystal can still have unstable vibrations."], "structure": {"cell": {"a": 3.929, "b": 3.971, "c": 10.846}, "sites": [["Ca", "2a", 0, 0.1901, 0], ["Ge", "2b", 0.5, 0.3786, 0.2346], ["S", "2a", 0, 0.2402, 0.7252], ["S", "2b", 0.5, 0.3097, 0.4454]], "relaxed_in": "r²SCAN", "starting_structure": "a calculated one from the Open Quantum Materials Database"}, "values": {"bulk_modulus_GPa": 46.1, "shear_modulus_GPa": 29.8, "young_modulus_GPa": 73.6, "poisson_ratio": 0.23, "elastically_stable": true, "elastic_constants_GPa": {"C11": 99.3, "C12": 47.5, "C13": 25.4, "C22": 80.1, "C23": 7.1, "C33": 88.8, "C44": 15.7, "C55": 32.5, "C66": 54.2}, "density_g_per_cm3": 3.47, "hydrostatic_bulk_modulus_GPa": 44.6, "bulk_modulus_bounds_GPa": [44.6, 47.6], "shear_modulus_bounds_GPa": [26.6, 33.0], "universal_anisotropy_index": 1.3, "bulk_over_shear_modulus": 1.54, "young_moduli_along_x_y_z_GPa": [66.0, 57.1, 81.9], "linear_compressibilities_along_x_y_z_per_TPa": [2.85, 9.94, 9.65], "longitudinal_sound_speed_km_per_s": 4.97, "transverse_sound_speed_km_per_s": 2.93, "mean_sound_speed_km_per_s": 3.25, "debye_temperature_K": 350, "minimum_lattice_thermal_conductivity_W_per_m_K": 0.79}, "ground_state": {"method": "r²SCAN", "program": "dft", "energy_above_hull_meV_per_atom": 87, "magnetic_order": "none"}, "notes_on_the_results": {"notes": ["The remaining notes are on the crystal's structure and ground state.", "At its size, the gap in r²SCAN is typically 20 to 40% too narrow, by our tests, and can be under half the real one."]}, "run_times": {"this_property": ["r²SCAN relaxation in a fixed cell for the elastic constants, 7 runs (8 atoms, 324 k-points): from 13 s (4 steps) to 27 s (6 steps) on 16 vCPUs (AMD EPYC), summing to 2.5 min.", "r²SCAN single point for the elastic constants (8 atoms, 324 k-points): 20 s on 4 vCPUs (AMD EPYC).", "Together these used 41 vCPU-minutes."]}}